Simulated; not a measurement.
{"material": "amorphous Al₃₈Nb₃₀Mg₁₈Hf₁₄ oxide", "family": "amorphous high-κ oxides", "design": {"base": "Al", "second": "Mg", "second_percent": 18, "third": "Nb", "third_percent": 30, "fourth": "Hf", "fourth_percent": 14, "nitrogen": 0}, "nominal_atomic_percent": {"Al": 13.67, "Hf": 5.04, "Mg": 6.47, "Nb": 10.79, "O": 64.03}, "method": "One cell of this glass, which learned potentials quenched from the melt and DFT then relaxed. One cell's values scatter about the glass's. Springs kept the hot anions from pairing. So fast a quench leaves more disorder than a real glass has, and the composition may really crystallise or unmix. VASP then calculated the cells in r²SCAN+rVV10 at one k-point, without spin. A learned potential proposes how the ions follow a strain or a field, and directions in which it slides are pinned. That can leave one cell's modulus a fifth too high. The moduli are Voigt's averages, an upper bound. Neighbours are counted within 1.32 times the cation's usual distance to its three nearest anions, and their means are over the cations. The mean bond length averages each kind of bond's median. The formation energy is from the elements' crystals and molecules, with no correction. The electrons' responses are plain r²SCAN's. The spectrum is of independent electrons on a finer mesh, with the empty bands raised by HSE06's shift. Tauc's line is fitted where α is 30,000 to 200,000 per cm, and no gap is given where it ends well below the cells' lowest transitions. The index is at 633 nm, from ε∞ in a finite field, with that spectrum's dispersion.", "check_against_measurements": {"summary": "Against measurements on dense films and bulk glasses of oxides and oxynitrides, this method's mean error, and its root-mean-square error in a change, were: density 1% low and 5% (45 cases); Young's modulus 18% low and 21% (29 cases); index 1% high and 3% (34 cases); dielectric constant κ 3% low and 37% (76 cases); Tauc gap 13% low and 23% (31 cases, and 1 with no value). Over amorphous materials of all sorts, they were 1% high and 2% for 50 bond lengths, and 1% high and 13% for 53 coordination numbers. No formation energy or thermal conductivity was compared.", "properties": {"density": {"bar": "met", "least_change_taken_as_resolved": "12%"}, "Young's modulus": {"bar": "missed, with an error in a change of 21% (23% among films), against a bar of 11% and 64% for predicting no change", "least_change_taken_as_resolved": "26%"}, "refractive index": {"bar": "missed, with an error in a change of 4.1% among films, against a bar of 3.5% and 19% for predicting no change", "least_change_taken_as_resolved": "7%"}, "dielectric constant κ": {"bar": "missed, with an error in a change of 37% (45% among films), against a bar of 15% and 90% for predicting no change", "least_change_taken_as_resolved": "57%"}, "Tauc gap": {"bar": "missed, with an error in a change of 23%, against a bar of 9% and 39% for predicting no change", "least_change_taken_as_resolved": "26%"}, "mean bond length": {"bar": "missed, with an error in a change of 2.7% among films, against a bar of 2% and 22% for predicting no change", "least_change_taken_as_resolved": "4%"}, "mean coordination number": {"bar": "missed, with an error in a change of 13% (15% among films), against a bar of 10% and 69% for predicting no change", "least_change_taken_as_resolved": "17%"}}}, "atoms_in_the_cell": {"Al": 13, "Hf": 5, "Mg": 6, "Nb": 11, "O": 63}, "density_g_per_cm3": 4.608, "youngs_modulus_gpa": 109.847, "mean_coordination": 5.0, "mean_bond_length_angstrom": 1.931, "formation_energy_ev_per_atom": -3.119, "bulk_modulus_gpa": 98.308, "shear_modulus_gpa": 41.806, "failures": [], "structure_from_the_learned_potential": {"cubic_cell_side_angstrom": 10.709, "positions_angstrom": {"Al": [[1.588, 5.397, 7.354], [4.202, 9.089, 8.643], [8.682, 1.592, 0.534], [8.771, 4.604, 0.866], [8.808, 2.279, 8.242], [3.966, 4.297, 8.439], [6.037, 9.762, 0.147], [5.56, 5.261, 0.504], [0.948, 9.98, 5.064], [7.664, 7.07, 6.431], [9.525, 7.602, 4.111], [6.645, 0.505, 2.922], [3.651, 8.773, 4.398]], "Hf": [[6.858, 5.082, 8.501], [8.89, 10.359, 5.951], [6.354, 7.709, 2.887], [4.511, 5.725, 5.408], [6.646, 2.781, 6.286]], "Mg": [[1.538, 2.673, 8.741], [8.64, 9.503, 1.621], [1.584, 5.18, 0.101], [0.281, 2.805, 2.407], [3.569, 0.826, 6.903], [9.643, 4.724, 5.034]], "Nb": [[6.746, 4.057, 3.463], [0.566, 2.532, 5.986], [5.817, 9.958, 5.934], [10.55, 7.324, 1.102], [8.792, 8.377, 9.183], [3.349, 3.89, 2.473], [0.821, 0.02, 0.442], [3.66, 7.504, 0.907], [3.058, 0.723, 2.69], [1.203, 8.529, 8.123], [3.724, 1.217, 10.3]], "O": [[0.799, 6.931, 7.243], [5.556, 3.693, 7.694], [8.091, 0.619, 1.857], [5.68, 6.918, 1.13], [8.153, 1.261, 6.926], [6.394, 9.542, 1.84], [8.034, 5.014, 2.432], [7.972, 3.673, 4.938], [10.552, 7.751, 9.548], [1.658, 4.049, 1.697], [5.502, 8.738, 4.398], [5.295, 4.226, 1.93], [1.628, 1.544, 10.262], [1.914, 4.629, 8.955], [10.632, 0.726, 5.392], [3.931, 9.978, 5.758], [7.579, 8.791, 6.122], [6.022, 6.034, 3.954], [8.221, 8.218, 3.147], [8.91, 6.499, 5.335], [9.795, 0.334, 10.622], [8.773, 7.828, 0.485], [3.599, 0.035, 8.699], [1.765, 7.243, 0.609], [0.017, 3.201, 4.295], [7.312, 4.941, 10.536], [0.017, 9.202, 1.558], [3.311, 5.064, 6.957], [4.797, 0.369, 3.193], [1.359, 9.643, 9.718], [10.246, 5.505, 0.409], [3.632, 2.692, 9.121], [2.95, 7.919, 8.394], [5.493, 1.106, 6.425], [2.262, 9.918, 3.895], [1.046, 1.004, 2.164], [2.242, 2.198, 6.638], [3.42, 7.317, 5.287], [8.069, 6.878, 8.222], [1.483, 9.738, 6.716], [3.689, 2.154, 1.31], [7.419, 9.465, 9.842], [10.518, 6.788, 2.905], [3.798, 8.079, 2.611], [3.58, 5.59, 0.803], [10.522, 2.283, 7.809], [10.205, 9.032, 4.853], [6.219, 6.11, 6.72], [2.853, 2.397, 3.633], [0.441, 4.432, 6.418], [4.647, 8.704, 10.336], [5.609, 9.158, 7.624], [8.092, 3.799, 7.597], [2.981, 10.457, 0.967], [5.027, 5.294, 9.485], [3.327, 5.049, 3.854], [6.623, 2.302, 3.023], [9.557, 9.446, 7.797], [5.409, 3.752, 4.991], [7.306, 0.096, 4.64], [9.461, 3.018, 1.202], [8.064, 2.166, 9.754], [5.472, 0.672, 10.59]]}}, "structure_relaxed_by_dft": {"cubic_cell_side_angstrom": 10.72, "positions_angstrom": {"Al": [[1.592, 5.404, 7.372], [4.218, 9.09, 8.659], [8.677, 1.605, 0.521], [8.771, 4.622, 0.874], [8.815, 2.291, 8.232], [3.97, 4.305, 8.449], [6.052, 9.783, 0.164], [5.569, 5.256, 0.495], [0.962, 9.974, 5.078], [7.661, 7.086, 6.445], [9.543, 7.6, 4.125], [6.652, 0.51, 2.927], [3.668, 8.787, 4.393]], "Hf": [[6.863, 5.097, 8.507], [8.918, 10.372, 5.952], [6.365, 7.702, 2.886], [4.504, 5.724, 5.408], [6.635, 2.783, 6.293]], "Mg": [[1.542, 2.677, 8.742], [8.647, 9.505, 1.642], [1.579, 5.189, 0.102], [0.269, 2.811, 2.414], [3.573, 0.81, 6.911], [9.627, 4.716, 5.122]], "Nb": [[6.745, 4.064, 3.47], [0.583, 2.527, 5.982], [5.84, 9.965, 5.932], [10.571, 7.341, 1.107], [8.801, 8.401, 9.19], [3.349, 3.906, 2.443], [0.825, 0.024, 0.45], [3.678, 7.507, 0.902], [3.063, 0.734, 2.699], [1.214, 8.536, 8.144], [3.725, 1.219, 10.307]], "O": [[0.804, 6.938, 7.267], [5.56, 3.706, 7.702], [8.074, 0.613, 1.825], [5.67, 6.912, 1.131], [8.169, 1.27, 6.914], [6.402, 9.534, 1.856], [8.021, 5.042, 2.43], [7.964, 3.686, 4.946], [10.552, 7.76, 9.557], [1.653, 4.025, 1.667], [5.518, 8.73, 4.403], [5.298, 4.225, 1.921], [1.636, 1.535, 10.252], [1.919, 4.634, 8.97], [10.667, 0.716, 5.395], [3.949, 9.987, 5.751], [7.596, 8.805, 6.12], [6.009, 6.036, 3.957], [8.235, 8.214, 3.162], [8.919, 6.508, 5.357], [9.823, 0.371, 10.631], [8.787, 7.847, 0.488], [3.61, 0.024, 8.71], [1.772, 7.24, 0.614], [10.711, 3.2, 4.311], [7.316, 4.955, 10.549], [0.004, 9.222, 1.561], [3.312, 5.07, 6.967], [4.809, 0.368, 3.19], [1.357, 9.642, 9.742], [10.252, 5.52, 0.42], [3.643, 2.702, 9.136], [2.961, 7.915, 8.442], [5.495, 1.105, 6.437], [2.274, 9.932, 3.902], [1.048, 1.012, 2.165], [2.261, 2.204, 6.656], [3.414, 7.314, 5.253], [8.058, 6.9, 8.234], [1.504, 9.738, 6.729], [3.687, 2.163, 1.31], [7.434, 9.487, 9.869], [10.545, 6.81, 2.912], [3.811, 8.11, 2.595], [3.577, 5.578, 0.82], [10.532, 2.286, 7.797], [10.223, 9.034, 4.865], [6.219, 6.113, 6.714], [2.849, 2.394, 3.632], [0.454, 4.429, 6.435], [4.674, 8.721, 10.355], [5.612, 9.151, 7.622], [8.103, 3.817, 7.592], [2.98, 10.478, 0.963], [5.027, 5.308, 9.493], [3.313, 5.032, 3.854], [6.644, 2.304, 3.025], [9.57, 9.465, 7.798], [5.405, 3.746, 4.988], [7.32, 0.09, 4.635], [9.45, 3.029, 1.21], [8.065, 2.175, 9.745], [5.471, 0.676, 10.621]]}}, "run_times": ["melt and quench on the learned potential PET-MAD-S 1.6 (with VASP's single points, to correct its pressure), 6 runs (98 to 99 atoms): 4,863 to 6,925 s each on 4 vCPUs (AMD EPYC).", "r²SCAN+rVV10 relaxation in VASP, 6 runs (98 to 99 atoms): 264 to 543 s each on 16 vCPUs (AMD EPYC).", "r²SCAN response to a field in VASP, 4 runs (98 to 99 atoms): 1,371 to 1,803 s each on 16 vCPUs (AMD EPYC).", "r²SCAN+rVV10 force constants in VASP, 4 runs (98 to 99 atoms): 655 to 728 s each on 16 vCPUs (AMD EPYC).", "r²SCAN+rVV10 elastic constants in VASP, 6 runs (98 to 99 atoms): 654 to 1,881 s each on 16 vCPUs (AMD EPYC, Intel Xeon).", "HSE06 levels in VASP, 4 runs (98 to 99 atoms): 148 to 216 s each on 16 vCPUs (AMD EPYC, Intel Xeon).", "r²SCAN optical spectrum in VASP, 4 runs (98 to 99 atoms): 413 to 898 s each on 16 vCPUs (AMD EPYC, Intel Xeon)."]}